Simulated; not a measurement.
{"material": "amorphous SiO₂ on InAlAs₂", "family": "amorphous insulators on silicon, germanium and other cubic channels", "design": {"channel": "InAlAs2", "host": "Si", "guest": null, "share": 0.1, "nitrogen": 0}, "what": "one periodic stack of amorphous SiO₂ and InAlAs₂(001), with two interfaces", "formula": "Al24In24As40O118Si53", "method": "A stack is periodic, with two abrupt interfaces on InAlAs₂(001), and has no native oxide, interlayer, hydrogen or fixed charge. Both of the channel's faces end in Al and In. The insulator has just enough extra anions to take the electrons of the faces' cut bonds. The channel is an unstrained, ordered cell of eight atoms, and not a random alloy. The insulator was melted and quenched between the faces by the learned potential PET-MAD, with every mass set to 25 u, under restraints that keep the channel whole, its back bonds free of anions, the anions apart and the film unpolarised. Then r²SCAN relaxed it for up to about eight steps at one k-point, with the channel's inner planes held, and lined up the two sides by the potentials at their atoms. The insulator's edges are medians over 6 cells of the glass alone, which PET-MAD quenched and r²SCAN relaxed. They are from PBE0 with 1/ε∞ of exact exchange, in one snapshot of PET-MAD's zero-point and 300 K vibrations. The channel's edges are HSE06's at r²SCAN's lattice, with the valence edge raised as spin–orbit coupling raises r²SCAN's. The code is our DFT code, but for the channel's lattice and spin–orbit shift and the glass's ε∞, which are VASP's.", "check_against_measurements": {"summary": "This method failed its check, against internal photoemission from one group on 12 channels and photoemission from seven groups on silicon. Between channels, a change in the insulator's conduction edge over the channel's valence edge was 0.68 eV off (root mean square), where 0.5 was allowed and predicting no change gives 0.70. A change of insulator was 0.69 eV off for electrons, against 0.64, and 0.87 for holes, against 0.92. Without silica, both were about twice as far off as predicting no change. Against internal photoemission, the conduction edges of insulators other than silica lay 0.5 eV too low on silicon, on average, and 0.5 eV too high on germanium. Barriers for holes were 0.7 eV too high on average, and Al₂O₃'s and HfO₂'s on silicon 0.9 to 2.3 eV too high. Nine of the alloy channels weren't compared, SiGe among them. The channel's gap, which the barrier for electrons subtracts, is unchecked, as are the density, the permittivity and the bonds.", "properties": {}}, "caveats": ["The potential feels no long-range field, and it sets where the ions near the interface end up, and so the interface's dipole. Melting eight pairs again in r²SCAN moved their mean barriers by up to 0.7 eV, and the standard errors leave that out.", "A stack has a gap if r²SCAN gives it over 0.3 eV at its one k-point. The others are averaged in, and the mean is unsound if they are the majority.", "By our own rule, a cell is partly crystallised if its cations' strongest Bragg peak is over half a perfect crystal's. Glassy ones have 0.15 to 0.4 of it, and some lie between.", "The hybrid's gaps of these glasses can miss those of real films by about 2 eV either way. Silica's is 9.9 eV against a measured 8.9 (Afanas'ev and Stesmans, 2000)."], "this_stack": {"electron_barrier_ev": 3.469, "hole_barrier_ev": 4.999, "r2scan_gap_at_one_k_point_ev": 1.447}, "mean_of_all_stacks": {"electron_barrier_ev": 3.453, "hole_barrier_ev": 5.015, "percent_with_a_gap": 90.0}, "partly_crystallised": false, "strongest_bragg_peak_of_the_cations": 0.219, "mean_atom_of_the_channel_faces": {"bonds_to_insulator_anions": 1.938, "bonds_to_insulator_cations": 0.125, "bonds_along_the_face": 0.0, "share_with_under_four_bonds": 0.25}, "largest_force_left_ev_angstrom": 0.032, "quench_ps": 13.8, "structure_from_learned_potential": {"lattice_angstrom": [[11.771, 0.0, 0.0], [0.0, 11.771, 0.0], [0.0, 0.0, 33.276]], "sites_fractional": [["Al", 0.9752, 0.9807, 0.4378], ["In", 0.2522, 0.2483, 0.4359], ["Al", 0.0355, 0.5422, 0.4444], ["In", 0.2443, 0.7341, 0.4252], ["Al", 0.6007, 0.9329, 0.4847], ["In", 0.7447, 0.2533, 0.4255], ["Al", 0.4933, 0.4922, 0.4678], ["In", 0.7698, 0.7802, 0.4275], ["As", 0.1117, 0.3856, 0.4003], ["As", 0.4015, 0.1197, 0.403], ["As", 0.1129, 0.88, 0.3928], ["As", 0.4074, 0.6169, 0.3988], ["As", 0.5939, 0.3872, 0.3991], ["As", 0.8952, 0.1258, 0.3918], ["As", 0.6005, 0.8953, 0.4011], ["As", 0.8983, 0.6272, 0.3944], ["Al", 0.0054, 0.2567, 0.3523], ["In", 0.2612, 0.0118, 0.3545], ["Al", 0.0022, 0.7518, 0.3502], ["In", 0.2559, 0.505, 0.3543], ["Al", 0.4958, 0.2494, 0.3547], ["In", 0.7461, 0.9984, 0.3537], ["Al", 0.5043, 0.7569, 0.3553], ["In", 0.7471, 0.4986, 0.355], ["As", 0.1142, 0.125, 0.3095], ["As", 0.3858, 0.375, 0.3095], ["As", 0.1142, 0.625, 0.3095], ["As", 0.3858, 0.875, 0.3095], ["As", 0.6142, 0.125, 0.3095], ["As", 0.8858, 0.375, 0.3095], ["As", 0.6142, 0.625, 0.3095], ["As", 0.8858, 0.875, 0.3095], ["Al", 0.0, 0.0, 0.2653], ["In", 0.25, 0.25, 0.2653], ["Al", 0.0, 0.5, 0.2653], ["In", 0.25, 0.75, 0.2653], ["Al", 0.5, 0.0, 0.2653], ["In", 0.75, 0.25, 0.2653], ["Al", 0.5, 0.5, 0.2653], ["In", 0.75, 0.75, 0.2653], ["As", 0.1142, 0.375, 0.2211], ["As", 0.3858, 0.125, 0.2211], ["As", 0.1142, 0.875, 0.2211], ["As", 0.3858, 0.625, 0.2211], ["As", 0.6142, 0.375, 0.2211], ["As", 0.8858, 0.125, 0.2211], ["As", 0.6142, 0.875, 0.2211], ["As", 0.8858, 0.625, 0.2211], ["Al", 0.0, 0.25, 0.1769], ["In", 0.25, 0.0, 0.1769], ["Al", 0.0, 0.75, 0.1769], ["In", 0.25, 0.5, 0.1769], ["Al", 0.5, 0.25, 0.1769], ["In", 0.75, 0.0, 0.1769], ["Al", 0.5, 0.75, 0.1769], ["In", 0.75, 0.5, 0.1769], ["As", 0.1142, 0.125, 0.1327], ["As", 0.3858, 0.375, 0.1327], ["As", 0.1142, 0.625, 0.1327], ["As", 0.3858, 0.875, 0.1327], ["As", 0.6142, 0.125, 0.1327], ["As", 0.8858, 0.375, 0.1327], ["As", 0.6142, 0.625, 0.1327], ["As", 0.8858, 0.875, 0.1327], ["Al", 0.9974, 0.9999, 0.0889], ["In", 0.2569, 0.2409, 0.089], ["Al", 0.9914, 0.5049, 0.0878], ["In", 0.241, 0.7588, 0.089], ["Al", 0.5, 0.003, 0.0892], ["In", 0.7438, 0.2563, 0.085], ["Al", 0.5106, 0.492, 0.0894], ["In", 0.7707, 0.7292, 0.0897], ["As", 0.0961, 0.3572, 0.0495], ["As", 0.3946, 0.1243, 0.0414], ["As", 0.0983, 0.8748, 0.0432], ["As", 0.3921, 0.6274, 0.0547], ["As", 0.619, 0.3841, 0.0372], ["As", 0.8791, 0.1181, 0.0406], ["As", 0.6262, 0.8675, 0.0562], ["As", 0.8751, 0.6038, 0.0381], ["Al", 0.0111, 0.2236, 0.9986], ["In", 0.2347, 0.0116, 0.0054], ["Al", 0.9795, 0.7436, 0.9972], ["In", 0.2588, 0.4817, 0.0276], ["Al", 0.4829, 0.2748, 0.9958], ["In", 0.7642, 0.9517, 0.006], ["Al", 0.5223, 0.7397, 0.0119], ["In", 0.6969, 0.5152, 0.9736], ["O", 0.833, 0.5299, 0.7044], ["O", 0.2261, 0.9031, 0.5148], ["O", 0.8037, 0.2197, 0.4798], ["Si", 0.096, 0.0049, 0.7032], ["O", 0.9832, 0.1879, 0.6077], ["O", 0.1937, 0.6287, 0.9004], ["Si", 0.0693, 0.8091, 0.8104], ["O", 0.5553, 0.8056, 0.697], ["O", 0.2194, 0.2965, 0.9359], ["Si", 0.2958, 0.7134, 0.7311], ["O", 0.0625, 0.7883, 0.6056], ["O", 0.2288, 0.5065, 0.9622], ["O", 0.6204, 0.4454, 0.9237], ["O", 0.6779, 0.8911, 0.9418], ["O", 0.1569, 0.9068, 0.7954], ["O", 0.4034, 0.9061, 0.5679], ["O", 0.5518, 0.0203, 0.8922], ["Si", 0.0445, 0.4185, 0.5552], ["O", 0.1082, 0.0968, 0.5444], ["O", 0.7253, 0.3494, 0.7245], ["Si", 0.5132, 0.2642, 0.8197], ["Si", 0.9829, 0.1724, 0.5595], ["Si", 0.9695, 0.7884, 0.5684], ["O", 0.3804, 0.6261, 0.7072], ["O", 0.3684, 0.2086, 0.6861], ["Si", 0.646, 0.6707, 0.5031], ["O", 0.4221, 0.4131, 0.7056], ["O", 0.9928, 0.287, 0.8278], ["O", 0.4578, 0.0099, 0.698], ["O", 0.0845, 0.4806, 0.8566], ["O", 0.7797, 0.9128, 0.8128], ["O", 0.8414, 0.7852, 0.5871], ["Si", 0.724, 0.4857, 0.7293], ["O", 0.7645, 0.6179, 0.5204], ["Si", 0.4701, 0.5309, 0.7239], ["Si", 0.6998, 0.1014, 0.6815], ["Si", 0.8002, 0.8319, 0.9263], ["O", 0.4457, 0.6879, 0.8347], ["O", 0.3271, 0.4443, 0.5669], ["O", 0.362, 0.3654, 0.9909], ["Si", 0.5231, 0.8006, 0.8325], ["Si", 0.4588, 0.0376, 0.8559], ["O", 0.0252, 0.1102, 0.6838], ["O", 0.4655, 0.539, 0.7727], ["O", 0.7523, 0.8164, 0.7386], ["Si", 0.2846, 0.3753, 0.8192], ["O", 0.4448, 0.9151, 0.8334], ["O", 0.6649, 0.6426, 0.6058], ["Si", 0.4383, 0.8758, 0.691], ["O", 0.8718, 0.8941, 0.4534], ["O", 0.2173, 0.251, 0.4954], ["O", 0.6713, 0.048, 0.5055], ["Si", 0.9277, 0.5857, 0.6754], ["O", 0.4091, 0.3418, 0.6286], ["Si", 0.3522, 0.3404, 0.673], ["O", 0.8285, 0.2241, 0.7825], ["O", 0.9774, 0.6868, 0.536], ["O", 0.6137, 0.6625, 0.9847], ["O", 0.6709, 0.8007, 0.4895], ["O", 0.1655, 0.3866, 0.793], ["O", 0.2226, 0.3856, 0.6669], ["O", 0.9317, 0.5309, 0.4793], ["O", 0.4411, 0.6068, 0.6003], ["Si", 0.103, 0.9673, 0.5176], ["O", 0.3436, 0.0861, 0.8764], ["O", 0.3986, 0.4206, 0.9138], ["O", 0.8158, 0.1316, 0.6563], ["O", 0.7775, 0.709, 0.9089], ["O", 0.1346, 0.4693, 0.5226], ["O", 0.9496, 0.4959, 0.7964], ["O", 0.1315, 0.1388, 0.8931], ["Si", 0.2345, 0.1755, 0.5339], ["O", 0.333, 0.0839, 0.5266], ["O", 0.5543, 0.6633, 0.539], ["O", 0.2114, 0.1138, 0.8157], ["O", 0.3485, 0.503, 0.4833], ["Si", 0.8281, 0.5584, 0.8088], ["O", 0.8063, 0.534, 0.8564], ["Si", 0.1032, 0.9105, 0.624], ["Si", 0.0918, 0.6133, 0.8691], ["O", 0.0165, 0.2911, 0.54], ["O", 0.6974, 0.1373, 0.7285], ["O", 0.605, 0.5403, 0.7127], ["O", 0.1599, 0.6129, 0.4666], ["O", 0.4303, 0.8501, 0.9988], ["O", 0.502, 0.1273, 0.8232], ["O", 0.0137, 0.0936, 0.7839], ["Si", 0.6892, 0.8371, 0.6958], ["O", 0.2663, 0.9338, 0.9522], ["O", 0.8671, 0.1161, 0.5439], ["Si", 0.5652, 0.5875, 0.5794], ["O", 0.1252, 0.1339, 0.9782], ["O", 0.9735, 0.6449, 0.8902], ["O", 0.9238, 0.4843, 0.5552], ["Si", 0.0405, 0.7712, 0.7254], ["O", 0.6982, 0.966, 0.6812], ["Si", 0.305, 0.3958, 0.9468], ["O", 0.0868, 0.68, 0.9703], ["Si", 0.7806, 0.7017, 0.6203], ["O", 0.8423, 0.9229, 0.8935], ["O", 0.8144, 0.6957, 0.8036], ["O", 0.0072, 0.9003, 0.5422], ["Si", 0.4537, 0.1148, 0.6667], ["Si", 0.7147, 0.2473, 0.7568], ["O", 0.1578, 0.9298, 0.6684], ["Si", 0.8961, 0.581, 0.522], ["Si", 0.5729, 0.8923, 0.9082], ["Si", 0.7399, 0.8019, 0.7869], ["O", 0.8738, 0.6051, 0.6313], ["O", 0.586, 0.1538, 0.6602], ["O", 0.0445, 0.5145, 0.6696], ["O", 0.3512, 0.8375, 0.7256], ["Si", 0.3676, 0.3221, 0.5831], ["O", 0.2141, 0.9531, 0.5988], ["O", 0.8437, 0.5184, 0.9391], ["O", 0.1669, 0.7228, 0.7151], ["O", 0.0129, 0.7475, 0.772], ["O", 0.9964, 0.2648, 0.9479], ["O", 0.0147, 0.9075, 0.7221], ["O", 0.5569, 0.3846, 0.4956], ["O", 0.1229, 0.7051, 0.8351], ["Si", 0.3577, 0.9486, 0.5243], ["O", 0.3971, 0.3165, 0.7997], ["O", 0.2925, 0.6752, 0.7777], ["O", 0.958, 0.7068, 0.6952], ["O", 0.3092, 0.71, 0.9596], ["O", 0.9842, 0.8795, 0.8388], ["O", 0.455, 0.839, 0.9223], ["O", 0.5182, 0.2549, 0.9457], ["Si", 0.9455, 0.1033, 0.6439], ["Si", 0.3157, 0.5725, 0.5842], ["Si", 0.1413, 0.0404, 0.7837], ["O", 0.6834, 0.2507, 0.5446], ["Si", 0.8709, 0.9518, 0.8467], ["O", 0.2694, 0.6354, 0.5429], ["O", 0.3853, 0.8574, 0.6458], ["Si", 0.526, 0.3568, 0.9116], ["O", 0.9824, 0.9805, 0.624], ["O", 0.7356, 0.5095, 0.7773], ["Si", 0.1461, 0.4738, 0.6403], ["O", 0.5933, 0.6026, 0.4658], ["O", 0.4542, 0.9195, 0.4923], ["O", 0.6039, 0.7882, 0.7935], ["O", 0.5364, 0.3131, 0.8647], ["O", 0.8833, 0.0894, 0.8448], ["O", 0.7514, 0.7661, 0.6613], ["O", 0.182, 0.0524, 0.7371], ["Si", 0.1159, 0.2073, 0.9348], ["Si", 0.3603, 0.8383, 0.9573], ["O", 0.2562, 0.2934, 0.8572], ["O", 0.6092, 0.8127, 0.8707], ["O", 0.0919, 0.415, 0.6007], ["O", 0.3986, 0.0697, 0.6245], ["O", 0.3193, 0.5049, 0.8309], ["Si", 0.1989, 0.6387, 0.9479], ["Si", 0.3503, 0.9463, 0.6105], ["Si", 0.3815, 0.602, 0.8046], ["Si", 0.8478, 0.5913, 0.8991], ["Si", 0.9292, 0.1749, 0.8098], ["Si", 0.2351, 0.5512, 0.5048], ["O", 0.6148, 0.2815, 0.7878], ["O", 0.5953, 0.4554, 0.5698], ["O", 0.2581, 0.2392, 0.576], ["O", 0.0691, 0.018, 0.4752], ["Si", 0.2352, 0.1578, 0.8608], ["O", 0.4705, 0.2736, 0.5571], ["Si", 0.7513, 0.1555, 0.5177], ["O", 0.8748, 0.8333, 0.9692], ["Si", 0.0447, 0.4117, 0.8168], ["Si", 0.581, 0.3427, 0.5406], ["O", 0.2279, 0.575, 0.6221]]}, "structure_after_r2scan": {"lattice_angstrom": [[11.771, 0.0, 0.0], [0.0, 11.771, 0.0], [0.0, 0.0, 33.276]], "sites_fractional": [["Al", 0.9744, 0.9787, 0.4377], ["In", 0.2552, 0.2492, 0.4361], ["Al", 0.0393, 0.5361, 0.4439], ["In", 0.2467, 0.7358, 0.4272], ["Al", 0.6004, 0.9214, 0.4852], ["In", 0.7446, 0.2476, 0.4269], ["Al", 0.4982, 0.4773, 0.4667], ["In", 0.772, 0.7755, 0.4285], ["As", 0.1142, 0.3822, 0.3998], ["As", 0.4021, 0.119, 0.4037], ["As", 0.1129, 0.877, 0.3934], ["As", 0.4075, 0.6189, 0.3993], ["As", 0.5937, 0.3802, 0.4], ["As", 0.897, 0.1269, 0.3922], ["As", 0.6036, 0.8901, 0.4017], ["As", 0.9, 0.6251, 0.3955], ["Al", 0.0061, 0.2567, 0.3518], ["In", 0.2609, 0.0113, 0.355], ["Al", 0.0015, 0.7505, 0.3503], ["In", 0.257, 0.5064, 0.3546], ["Al", 0.4937, 0.2463, 0.3543], ["In", 0.7469, 0.999, 0.3543], ["Al", 0.5036, 0.7563, 0.3551], ["In", 0.7464, 0.4975, 0.3559], ["As", 0.1142, 0.125, 0.3095], ["As", 0.3858, 0.375, 0.3095], ["As", 0.1142, 0.625, 0.3095], ["As", 0.3858, 0.875, 0.3095], ["As", 0.6142, 0.125, 0.3095], ["As", 0.8858, 0.375, 0.3095], ["As", 0.6142, 0.625, 0.3095], ["As", 0.8858, 0.875, 0.3095], ["Al", 0.0, 0.0, 0.2653], ["In", 0.25, 0.25, 0.2653], ["Al", 0.0, 0.5, 0.2653], ["In", 0.25, 0.75, 0.2653], ["Al", 0.5, 0.0, 0.2653], ["In", 0.75, 0.25, 0.2653], ["Al", 0.5, 0.5, 0.2653], ["In", 0.75, 0.75, 0.2653], ["As", 0.1142, 0.375, 0.2211], ["As", 0.3858, 0.125, 0.2211], ["As", 0.1142, 0.875, 0.2211], ["As", 0.3858, 0.625, 0.2211], ["As", 0.6142, 0.375, 0.2211], ["As", 0.8858, 0.125, 0.2211], ["As", 0.6142, 0.875, 0.2211], ["As", 0.8858, 0.625, 0.2211], ["Al", 0.0, 0.25, 0.1769], ["In", 0.25, 0.0, 0.1769], ["Al", 0.0, 0.75, 0.1769], ["In", 0.25, 0.5, 0.1769], ["Al", 0.5, 0.25, 0.1769], ["In", 0.75, 0.0, 0.1769], ["Al", 0.5, 0.75, 0.1769], ["In", 0.75, 0.5, 0.1769], ["As", 0.1142, 0.125, 0.1327], ["As", 0.3858, 0.375, 0.1327], ["As", 0.1142, 0.625, 0.1327], ["As", 0.3858, 0.875, 0.1327], ["As", 0.6142, 0.125, 0.1327], ["As", 0.8858, 0.375, 0.1327], ["As", 0.6142, 0.625, 0.1327], ["As", 0.8858, 0.875, 0.1327], ["Al", 0.9991, 0.998, 0.0889], ["In", 0.2569, 0.2401, 0.0889], ["Al", 0.9909, 0.505, 0.0875], ["In", 0.2416, 0.7577, 0.0892], ["Al", 0.5006, 0.0018, 0.0891], ["In", 0.7435, 0.2564, 0.0856], ["Al", 0.5102, 0.4917, 0.089], ["In", 0.7706, 0.7288, 0.09], ["As", 0.0951, 0.3559, 0.0493], ["As", 0.3933, 0.1212, 0.041], ["As", 0.0966, 0.8702, 0.0427], ["As", 0.3926, 0.628, 0.0538], ["As", 0.6169, 0.3804, 0.0365], ["As", 0.88, 0.1177, 0.0416], ["As", 0.6236, 0.8639, 0.0555], ["As", 0.871, 0.601, 0.0376], ["Al", 0.0108, 0.222, 0.9989], ["In", 0.2337, 0.0069, 0.0054], ["Al", 0.9758, 0.7404, 0.9972], ["In", 0.2591, 0.4798, 0.0283], ["Al", 0.4794, 0.2697, 0.9955], ["In", 0.7652, 0.9519, 0.0077], ["Al", 0.522, 0.7377, 0.0098], ["In", 0.6916, 0.5093, 0.9723], ["O", 0.8349, 0.512, 0.7035], ["O", 0.2247, 0.8918, 0.5151], ["O", 0.8043, 0.2038, 0.4805], ["Si", 0.0939, 0.9941, 0.704], ["O", 0.9847, 0.1781, 0.6083], ["O", 0.1906, 0.6194, 0.9009], ["Si", 0.0669, 0.7998, 0.8113], ["O", 0.5558, 0.7967, 0.6964], ["O", 0.2134, 0.2958, 0.9353], ["Si", 0.2957, 0.7023, 0.7308], ["O", 0.0628, 0.7795, 0.6061], ["O", 0.2269, 0.5036, 0.963], ["O", 0.616, 0.4395, 0.9219], ["O", 0.6707, 0.8791, 0.9409], ["O", 0.1537, 0.898, 0.7962], ["O", 0.402, 0.8967, 0.5683], ["O", 0.5487, 0.0086, 0.8907], ["Si", 0.0482, 0.4073, 0.555], ["O", 0.1083, 0.0862, 0.545], ["O", 0.7195, 0.3371, 0.7244], ["Si", 0.5077, 0.253, 0.8192], ["Si", 0.9838, 0.1619, 0.5601], ["Si", 0.9696, 0.7791, 0.5689], ["O", 0.3807, 0.6158, 0.7065], ["O", 0.3695, 0.1988, 0.6868], ["Si", 0.6484, 0.6573, 0.5027], ["O", 0.4276, 0.4038, 0.7042], ["O", 0.9893, 0.2779, 0.8278], ["O", 0.4578, 0.9997, 0.6982], ["O", 0.0842, 0.4708, 0.8566], ["O", 0.7753, 0.9033, 0.8129], ["O", 0.8417, 0.776, 0.5879], ["Si", 0.7242, 0.4735, 0.7287], ["O", 0.7676, 0.606, 0.52], ["Si", 0.4721, 0.5218, 0.7232], ["Si", 0.6999, 0.0912, 0.6814], ["Si", 0.7944, 0.8233, 0.9268], ["O", 0.4437, 0.676, 0.8339], ["O", 0.332, 0.4317, 0.5673], ["O", 0.3587, 0.3607, 0.9909], ["Si", 0.5196, 0.7896, 0.8317], ["Si", 0.454, 0.0256, 0.8553], ["O", 0.0234, 0.1, 0.6847], ["O", 0.4656, 0.528, 0.772], ["O", 0.751, 0.8108, 0.7385], ["Si", 0.2819, 0.3634, 0.8187], ["O", 0.4405, 0.9036, 0.8322], ["O", 0.6676, 0.631, 0.6058], ["Si", 0.438, 0.8658, 0.6912], ["O", 0.8663, 0.8977, 0.4534], ["O", 0.2155, 0.241, 0.4955], ["O", 0.67, 0.0355, 0.5074], ["Si", 0.9296, 0.5722, 0.6755], ["O", 0.4128, 0.3265, 0.6284], ["Si", 0.3557, 0.3298, 0.6726], ["O", 0.826, 0.2151, 0.7822], ["O", 0.9783, 0.6773, 0.5367], ["O", 0.6113, 0.6591, 0.9821], ["O", 0.6702, 0.7887, 0.4899], ["O", 0.1624, 0.3756, 0.7928], ["O", 0.227, 0.3769, 0.6664], ["O", 0.9375, 0.5215, 0.4795], ["O", 0.4442, 0.5954, 0.6006], ["Si", 0.102, 0.9576, 0.5179], ["O", 0.3393, 0.0733, 0.8764], ["O", 0.3938, 0.4158, 0.9136], ["O", 0.8158, 0.1241, 0.6566], ["O", 0.7754, 0.7002, 0.9089], ["O", 0.1394, 0.4573, 0.5228], ["O", 0.9485, 0.4877, 0.7966], ["O", 0.1289, 0.1325, 0.894], ["Si", 0.2339, 0.1652, 0.5337], ["O", 0.3313, 0.0728, 0.5262], ["O", 0.5566, 0.6476, 0.5386], ["O", 0.2069, 0.1057, 0.8163], ["O", 0.3517, 0.4858, 0.4823], ["Si", 0.8261, 0.5493, 0.8084], ["O", 0.8021, 0.5261, 0.8558], ["Si", 0.1029, 0.9015, 0.6247], ["Si", 0.0897, 0.6037, 0.8694], ["O", 0.0178, 0.2799, 0.5403], ["O", 0.6965, 0.1246, 0.7286], ["O", 0.6072, 0.5327, 0.7122], ["O", 0.1648, 0.603, 0.4668], ["O", 0.4306, 0.8483, 0.9965], ["O", 0.4949, 0.1165, 0.8226], ["O", 0.0098, 0.0838, 0.7842], ["Si", 0.6896, 0.8281, 0.6954], ["O", 0.2646, 0.9335, 0.9512], ["O", 0.8682, 0.1042, 0.545], ["Si", 0.5679, 0.5749, 0.5796], ["O", 0.1255, 0.133, 0.9791], ["O", 0.9698, 0.6347, 0.889], ["O", 0.9277, 0.4737, 0.5551], ["Si", 0.0402, 0.7592, 0.726], ["O", 0.6999, 0.9558, 0.6795], ["Si", 0.3011, 0.3925, 0.9471], ["O", 0.0794, 0.6743, 0.9694], ["Si", 0.7822, 0.6908, 0.6208], ["O", 0.8365, 0.914, 0.8936], ["O", 0.8116, 0.6861, 0.8022], ["O", 0.006, 0.8911, 0.5427], ["Si", 0.4539, 0.1049, 0.6672], ["Si", 0.7113, 0.2353, 0.7569], ["O", 0.1575, 0.9213, 0.6691], ["Si", 0.8995, 0.5704, 0.522], ["Si", 0.5677, 0.8805, 0.9073], ["Si", 0.7365, 0.7931, 0.7866], ["O", 0.8765, 0.5951, 0.6315], ["O", 0.5859, 0.1438, 0.6603], ["O", 0.0474, 0.5033, 0.6691], ["O", 0.3523, 0.826, 0.726], ["Si", 0.3704, 0.3085, 0.5828], ["O", 0.2134, 0.9447, 0.5996], ["O", 0.8397, 0.5079, 0.9383], ["O", 0.167, 0.7135, 0.7148], ["O", 0.0138, 0.7365, 0.7726], ["O", 0.992, 0.2586, 0.948], ["O", 0.0128, 0.895, 0.7219], ["O", 0.5615, 0.3725, 0.4962], ["O", 0.122, 0.6967, 0.8359], ["Si", 0.3566, 0.9378, 0.5243], ["O", 0.3927, 0.3047, 0.798], ["O", 0.2906, 0.6613, 0.777], ["O", 0.9573, 0.6918, 0.6967], ["O", 0.3004, 0.7095, 0.96], ["O", 0.9792, 0.8695, 0.8389], ["O", 0.4473, 0.8297, 0.92], ["O", 0.5127, 0.2501, 0.945], ["Si", 0.9453, 0.0943, 0.6444], ["Si", 0.3199, 0.5605, 0.5837], ["Si", 0.1378, 0.0313, 0.7846], ["O", 0.687, 0.2395, 0.5456], ["Si", 0.866, 0.9422, 0.8471], ["O", 0.2766, 0.6222, 0.5419], ["O", 0.3841, 0.848, 0.6461], ["Si", 0.5203, 0.3511, 0.9108], ["O", 0.9817, 0.971, 0.6248], ["O", 0.736, 0.4975, 0.7766], ["Si", 0.1492, 0.4636, 0.6397], ["O", 0.5972, 0.5887, 0.4654], ["O", 0.4534, 0.9077, 0.4925], ["O", 0.6005, 0.7779, 0.7926], ["O", 0.5284, 0.305, 0.8639], ["O", 0.8791, 0.0798, 0.8448], ["O", 0.7524, 0.7533, 0.6621], ["O", 0.179, 0.0419, 0.738], ["Si", 0.1127, 0.2035, 0.9354], ["Si", 0.356, 0.8354, 0.9562], ["O", 0.2561, 0.2829, 0.8572], ["O", 0.6051, 0.8008, 0.8698], ["O", 0.0957, 0.4027, 0.6004], ["O", 0.3989, 0.0602, 0.6249], ["O", 0.3184, 0.4926, 0.8301], ["Si", 0.1935, 0.634, 0.9483], ["Si", 0.3497, 0.9372, 0.6109], ["Si", 0.3805, 0.5895, 0.804], ["Si", 0.8442, 0.5823, 0.8987], ["Si", 0.9256, 0.1655, 0.8101], ["Si", 0.2397, 0.5381, 0.5039], ["O", 0.6111, 0.2679, 0.7878], ["O", 0.5971, 0.442, 0.5709], ["O", 0.2596, 0.2275, 0.576], ["O", 0.0689, 0.0095, 0.4758], ["Si", 0.2323, 0.1479, 0.8616], ["O", 0.4729, 0.26, 0.5567], ["Si", 0.752, 0.1421, 0.5188], ["O", 0.8706, 0.8282, 0.9691], ["Si", 0.0425, 0.4022, 0.817], ["Si", 0.584, 0.3304, 0.5412], ["O", 0.2299, 0.5649, 0.621]]}, "definitions": "The barrier for holes is the channel's valence edge less the insulator's, and that for electrons is the insulator's conduction edge less the channel's. By our own rule, the glass's valence edge passes over one filled level for every 20 anions, which in oxides usually puts it 0.2 to 0.7 eV under the highest, and with nitrogen can put it further. Its conduction edge passes over up to as many empty levels that are spread over fewer than ten atoms.", "run_times": ["r²SCAN and HSE06 on the channel's crystal in our DFT code (8 atoms): 322 s on 16 vCPUs (Intel Xeon).", "melt, quench and vibrations of the glass with PET-MAD, 6 runs (117 atoms): 2,438 to 2,602 s each on 4 vCPUs (AMD EPYC).", "r²SCAN relaxation of the glass in our DFT code, 6 runs (117 atoms): 114 to 294 s each on 16 vCPUs (AMD EPYC, Intel Xeon).", "levels of the glass in our DFT code, once with HSE06 and twice with dielectric-dependent PBE0, 6 runs (117 atoms): 205 to 374 s each on 16 vCPUs (AMD EPYC, Intel Xeon).", "melt and quench of the insulator on the channel with PET-MAD, 10 runs (259 atoms): 1,025 to 1,640 s each on 16 vCPUs (AMD EPYC).", "r²SCAN relaxation of the stack in our DFT code, 10 runs (259 atoms): 220 to 380 s each on 16 vCPUs (AMD EPYC, Intel Xeon)."]}